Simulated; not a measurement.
{"formula": "Cd2SnSiP4", "space_group": "I-4", "property": "elastic stiffness", "method": {"name": "r²SCAN, from the stresses under strains of about 1% with the atoms relaxed, at 0 K", "program": "dft", "known_error": "In our tests of r²SCAN on semiconductors and insulators without moments, the bulk modulus was typically 6% from the measured one (167 crystals), and the shear modulus 4%, mostly too high (57)."}, "notes": ["The constants are the independent ones, in Voigt's notation, with x along a and y in the plane of a and b.", "The first three moduli are a polycrystal's, as Hill's means of Reuss's and Voigt's bounds, and they give the sound speeds and the Debye temperature. The hydrostatic bulk modulus is a single crystal's, in the limit of zero pressure. The minimum conductivity is Cahill's estimate of what vibrations alone would carry in the same solid fully disordered, at high temperature, and isn't the crystal's.", "An elastically stable crystal can still have unstable vibrations.", "The values leave out spin–orbit coupling.", "The remaining notes are on the crystal's structure and ground state.", "The gap in r²SCAN is typically 20 to 30% too narrow, by our tests."], "structure": {"cell": {"a": 5.811, "c": 11.048}, "sites": [["Cd", "2a", 0, 0, 0], ["Cd", "2c", 0, 0.5, 0.25], ["Sn", "2b", 0, 0, 0.5], ["Si", "2d", 0, 0.5, 0.75], ["P", "8g", 0.2229, 0.2711, 0.6338]], "relaxed_in": "r²SCAN", "starting_structure": "a calculated one, made by putting other elements into a structure from the Materials Project or the Crystallography Open Database and relaxing it with the learned potential PET-OMat"}, "values": {"bulk_modulus_GPa": 72.9, "shear_modulus_GPa": 36.0, "young_modulus_GPa": 92.8, "poisson_ratio": 0.29, "elastically_stable": true, "elastic_constants_GPa": {"C11": 108, "C12": 54.0, "C13": 58.6, "C33": 98.2, "C44": 49.0, "C66": 46.3, "C16": 0.8}, "density_g_per_cm3": 4.41, "hydrostatic_bulk_modulus_GPa": 72.9, "bulk_modulus_bounds_GPa": [72.9, 72.9], "shear_modulus_bounds_GPa": [33.7, 38.4], "universal_anisotropy_index": 0.69, "bulk_over_shear_modulus": 2.02, "young_moduli_along_x_y_z_GPa": [67.7, 67.7, 55.7], "linear_compressibilities_along_x_y_z_per_TPa": [4.39, 4.39, 4.94], "longitudinal_sound_speed_km_per_s": 5.24, "transverse_sound_speed_km_per_s": 2.86, "mean_sound_speed_km_per_s": 3.19, "debye_temperature_K": 332, "minimum_lattice_thermal_conductivity_W_per_m_K": 0.75}, "ground_state": {"method": "r²SCAN", "program": "dft", "energy_above_hull_meV_per_atom": 4, "magnetic_order": "none"}, "run_times": {"this_property": ["r²SCAN relaxation in a fixed cell for the elastic constants, 4 runs (8 atoms, 5×5×5 k-mesh): from 19 s (4 steps) to 43 s (6 steps) on 16 vCPUs (AMD EPYC), summing to 2.0 min.", "r²SCAN relaxation in a fixed cell for the elastic constants (8 atoms, 5×5×5 k-mesh, 2 steps): 14 s on 4 vCPUs (AMD EPYC).", "Together these used 33 vCPU-minutes."]}}